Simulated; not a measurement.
{"formula": "C26H30O19", "space_group": "C2", "property": "spin–orbit splittings at the band edges", "method": {"name": "r²SCAN with spin–orbit coupling", "program": "dft", "known_error": "In our tests on 11 semiconductors with no atom heavier than tellurium, r²SCAN's split-off energies were typically 5% under the measured ones (in Carrier and Wei, arXiv:cond-mat/0403409), while its gaps are usually too narrow, and its spin splittings have had only one test against measurement (Sakano et al., arXiv:1205.3005)."}, "notes": ["The bands, and so the gap, were made self-consistent with spin–orbit coupling, with no atom moved.", "Coordinates of k are in the reciprocal axes of the conventional cell.", "The remaining notes are on the crystal's structure and ground state.", "In a crystal of molecules, the gap in r²SCAN+rVV10 was typically 35 to 45% narrower than by G₀W₀ in our tests."], "values": {"r²SCAN_gap_without_the_coupling_eV": 2.93, "r²SCAN_gap_with_the_coupling_eV": 2.93, "valence_top_at": "zone-boundary point k = (0, 1, 0)", "conduction_bottom_at": "zone-boundary point k = (0, 0, 0.5)", "valence_spin_splitting_meV": 0, "valence_spin_splitting_coefficient_α_eV_Å": "under 0.05", "conduction_spin_splitting_meV": 0, "conduction_spin_splitting_coefficient_α_eV_Å": "under 0.05"}, "structure": {"cell": {"a": 8.016, "b": 11.472, "c": 13.734, "beta": 96.15}, "sites": [["C", "4c", 0.011, 0, 0.2809], ["C", "4c", 0.0102, 0.7991, 0.3421], ["C", "4c", 0.0189, 0.8748, 0.2528], ["C", "4c", 0.0316, 0.2351, 0.3365], ["C", "4c", 0.0329, 0.672, 0.3169], ["C", "4c", 0.0481, 0.2023, 0.7556], ["C", "4c", 0.0564, 0.0851, 0.7836], ["C", "4c", 0.0884, 0.0329, 0.3734], ["C", "4c", 0.084, 0.6386, 0.7744], ["C", "4c", 0.0999, 0.1505, 0.401], ["C", "4c", 0.0939, 0.7296, 0.8559], ["C", "4c", 0.1661, 0.9441, 0.4398], ["C", "4c", 0.2413, 0.7065, 0.9315], ["H", "4c", 0.0045, 0.4915, 0.9413], ["H", "4c", 0.0233, 0.73, 0.1092], ["H", "4c", 0.0278, 0.4708, 0.7671], ["H", "4c", 0.0926, 0.5776, 0.4353], ["H", "4c", 0.1108, 0.8122, 0.6292], ["H", "4c", 0.1108, 0.3745, 0.4104], ["H", "4c", 0.1366, 0.8577, 0.2207], ["H", "4c", 0.1632, 0.6588, 0.3012], ["H", "4c", 0.1423, 0.9781, 0.8813], ["H", "4c", 0.1635, 0.2601, 0.8798], ["H", "4c", 0.1638, 0.175, 0.4715], ["H", "4c", 0.1426, 0.2093, 0.1036], ["H", "4c", 0.1704, 0.3505, 0.0035], ["H", "4c", 0.2095, 0.6273, 0.7508], ["H", "4c", 0.2303, 0.6199, 0.9628], ["O", "2a", 0, 0.4435, 0], ["O", "4c", 0.0077, 0.5984, 0.6072], ["O", "4c", 0.0334, 0.3509, 0.3533], ["O", "4c", 0.0304, 0.533, 0.8155], ["O", "4c", 0.1108, 0.2877, 0.8149], ["O", "4c", 0.1193, 0.8432, 0.8166], ["O", "4c", 0.1286, 0.0628, 0.8757], ["O", "4c", 0.1408, 0.8307, 0.4184], ["O", "4c", 0.2447, 0.4658, 0.484], ["O", "4c", 0.2522, 0.2897, 0.9913]], "relaxed_in": "r²SCAN+rVV10", "starting_structure": "a measured one from the Crystallography Open Database"}, "ground_state": {"method": "r²SCAN+rVV10", "program": "dft", "energy_above_hull_meV_per_atom": 209, "magnetic_order": "none"}, "notes_on_the_results": {"notes": ["Without the coupling, neither edge is a threefold level that lies clear of the other bands, so no split-off energy is given.", "Spins at the valence edge: the band's two branches lie within 1 meV of each other. Near the zone-boundary point k = (0, 1, 0) they have no splitting that is linear in k, or one with a coefficient under 0.05 eV Å.", "Spins at the conduction edge: the band's two branches lie within 1 meV of each other. Near the zone-boundary point k = (0, 0, 0.5) they have no splitting that is linear in k, or one with a coefficient under 0.05 eV Å.", "The remaining notes are on the crystal's structure and ground state.", "Its volume ends 5% smaller than in the measured structure from which it began. The calculation leaves out thermal and zero-point expansion."]}, "run_times": {"this_property": ["r²SCAN single point, 2 runs (75 atoms): 23 s (18 k-points) and 83 s (72 k-points) on 16 vCPUs (Intel Xeon).", "r²SCAN single point with band energies, 2 runs (75 atoms, 18 k-points): 64 s (bands at 33 k-points) and 65 s (bands at 54 k-points) on 16 vCPUs (Intel Xeon).", "r²SCAN+SOC single point with band energies (75 atoms, 18 k-points, with a search for the band edges over many further k-points): 4.0 min on 16 vCPUs (Intel Xeon).", "Together these used 2.1 vCPU-hours."]}}